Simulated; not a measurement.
{"formula": "Cr2GeC", "space_group": "P6_3/mmc", "property": "the elastic constants, and the bulk, shear and Young's moduli", "method": {"name": "small strains, starting from the crystal as relaxed in r²SCAN+D4", "program": "our DFT code", "run_in": "r²SCAN+D4", "as_run": ["Our DFT code strained the relaxed crystal, in r²SCAN+D4."], "in_general": "The cell is strained slightly along each independent direction, its atoms are relaxed, and the elastic constants are read from the stresses, in the ground state's own method and magnetic order. The moduli are Hill's means for a dense polycrystal at 0 K. They say how a perfect crystal gives at first, and nothing of when it yields or breaks. Our DFT code, VASP or ABINIT gives the forces and stresses, and our own scripts fit the constants to them. Outside our DFT code they also relax the atoms, and they correct VASP's stress for its cutoff."}, "notes": ["Our DFT code strained the relaxed crystal, in r²SCAN+D4."], "caution": "Some of these results are doubtful; see the notes after them.", "structure": {"cell": {"a": 2.997, "c": 11.924}, "sites": [["Cr", "4f", "1/3", "2/3", 0.5865], ["Ge", "2c", "1/3", "2/3", 0.25], ["C", "2a", 0, 0, 0]], "relaxed_in": "r²SCAN+D4", "starting_structure": "a calculated one from the Materials Project"}, "values": {"bulk_modulus_in_GPa": null, "shear_modulus_in_GPa": null, "Young's_modulus_in_GPa": null}, "notes_on_the_results": {"notes": ["Stiffness: a strain of about 2% moves atoms by up to 0.07 Å, which gains up to 8 meV per atom, so the crystal is unstable or nearly so, and there are no reliable elastic constants.", "A linear fit to the stresses all the same gives, in GPa, C₁₁ = 263, C₁₂ = 138, C₁₃ = 80.9, C₃₃ = 275, C₄₄ = 103 (atoms relaxed under strains of about 2%, x along a and y in the plane of a and b). Hill's mean of those gives a bulk modulus of 155 GPa and a shear modulus of 84.2 GPa. These numbers may be far off, and don't count as results."]}, "run_times": {"this_calculation": ["Our DFT code, r²SCAN+D4 relaxation in a fixed cell for the elastic constants, 5 runs (8 atoms, 3,174 k-points, spin-polarised): from 78 s (4 steps) to 39 min (10 steps) on 16 vCPUs, summing to 71 min.", "Our DFT code, r²SCAN+D4 single point for the elastic constants (8 atoms, 3,174 k-points, spin-polarised): 38 s on 16 vCPUs (AMD EPYC).", "Together these used 19 vCPU-hours."]}}